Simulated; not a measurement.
{"formula": "Pt3Cu2Zn", "space_group": "P-3m1", "property": "Bader charges", "method": {"name": "r²SCAN, with Bader's analysis of the density", "program": "our DFT code", "known_error": "In our tests on over 100 crystals, our DFT code's and VASP's mean charges of an element differed by 0.01 e in the median, and by about 0.3 e at most, in perchlorates, where our DFT code's match a calculation with all the electrons."}, "notes": ["A Bader charge is not an oxidation state: in a salt it's usually smaller, and in an alloy it also counts how the atoms share the space.", "Our own script averages the atoms' charges, and gives any maximum of the density on a bond between two like atoms of a non-metal or metalloid to those atoms.", "Electrons between the atoms, as in an electride, count as an atom's unless the density has a maximum there.", "The values leave out spin–orbit coupling."], "values": {"mean_charges_e": {"Pt": -0.5, "Cu": 0.4, "Zn": 0.7}, "mean_basin_volumes_Å3": {"Pt": 17.4, "Cu": 9.9, "Zn": 9.6}}, "structure": {"cell": {"a": 4.251, "c": 5.21}, "sites": [["Pt", "1a", 0, 0, 0], ["Pt", "2d", "1/3", "2/3", 0.3337], ["Cu", "2d", "1/3", "2/3", 0.8381], ["Zn", "1b", 0, 0, 0.5]], "relaxed_in": "r²SCAN", "starting_structure": "a calculated one from the Alexandria database"}, "ground_state": {"method": "r²SCAN", "program": "our DFT code", "energy_above_hull_meV_per_atom": 10, "magnetic_order": "none"}, "run_times": {"this_property": ["Our DFT code, r²SCAN single point with Bader charges (6 atoms, 1,152 k-points): 20 s on 4 vCPUs (AMD EPYC)."]}}